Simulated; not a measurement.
{"formula": "CaYPd4Ga2", "space_group": "P-6m2", "property": "optical response and colour of a metal", "method": {"name": "r²SCAN", "program": "dft", "known_error": "In our tests on 21 metals, its reflectance near 633 nm missed the measured one by 4 percentage points in the median, but by 19 to 28 in copper, TiN and AuAl₂, and in an earlier test by 38 in VN."}, "notes": ["The spectrum is that of independent particles, without local fields or spin–orbit coupling. The free electrons' damping isn't calculated, but taken as 0.1 eV. The transitions between bands are smeared by 0.1 eV, and their lifetimes, which would smooth peaks and dips, are left out.", "A reflectance is a flat surface's at normal incidence, and the colour is that of its mirror reflection in daylight. They and ε are means over polarisations. The film is free-standing and has that mean ε, and the sunlight is AM1.5G. The sphere is far smaller than the wavelength, and a value for a range is a mean over photon energy. The dip is the lowest clear local minimum from 390 to 750 nm, and its place is only rough.", "The lowest plasmon is taken as the first energy at which ε₁ rises through zero with an ε₂ under 2, or under 5 if that zero is sharp. The strongest peak of energy loss can lie far higher. Over 8 eV ε₁ often grazes zero, so the plasmon can be many eV wide, and another zero could have counted. Its energy hasn't been tested against measurement."], "values": {"unscreened_plasma_energy_of_free_electrons_eV": 5.42, "least_unscreened_plasma_energy_over_polarisations_eV": 4.04, "polarisation_of_plasmon_and_onset": "across c", "lowest_plasmon_eV": 11.97, "interband_onset_eV": null, "reflectance_percent": {"450 nm": 43, "550 nm": 48, "633 nm": 64, "650 nm": 66}, "permittivity_at_633_nm": {"ε1": -5.1, "ε2": 8.4}, "dip_in_reflectance": {"wavelength_nm": 400, "reflectance_percent": 37}, "interband_ε2": {"0.5 eV": 114, "0.75 eV": 39, "1 eV": 16, "1.25 eV": 9.2, "1.5 eV": 7.8, "2 eV": 8.0, "3 eV": 7.0, "5 eV": 5.3}, "plasmonic_quality_−ε1/ε2_at_633_nm": 0.61, "colour_CIELAB": {"L*": 76, "a*": 9, "b*": 9, "C*": 13}, "sunlight_absorbed_by_an_opaque_piece_percent": 34, "daylight_through_a_10_nm_film_percent": 46, "width_of_hyperbolic_range_eV": 0.0, "absorption_of_a_small_sphere_in_water_um2_per_um3": {"400 to 700 nm": 29, "700 to 1350 nm": 5.4}, "mean_interband_ε2_from_800_to_2500_nm": 28}, "structure": {"cell": {"a": 4.355, "c": 9.223}, "sites": [["Ca", "1a", 0, 0, 0], ["Y", "1d", "1/3", "2/3", 0.5], ["Pd", "2g", 0, 0, 0.3308], ["Pd", "2h", "1/3", "2/3", 0.1838], ["Ga", "2i", "2/3", "1/3", 0.2534]], "relaxed_in": "r²SCAN", "starting_structure": "a calculated one from the Open Quantum Materials Database"}, "ground_state": {"method": "r²SCAN", "program": "dft", "energy_above_hull_meV_per_atom": 34, "magnetic_order": "none"}, "notes_on_the_results": {"notes": ["The free electrons' plasma energy is 5.42 eV (6.0 across c and 4.0 along c). The plasmon is given for light polarised across c, where the crystal conducts best. That polarisation's ε₁ first rises through zero at 5.19 eV, but with an ε₂ of 5.2 that is too damped to count as a plasmon. The lowest zero that is sharp, or has little loss, is the plasmon at 11.97 eV.", "For light polarised across c, the ε₂ of the transitions between bands is already over 1 at 0.3 eV, the lowest energy that is looked at, so no onset is given. A clear window, in which it stays under 1 just above the plasmon, is looked for only where the plasmon lies under 5 eV.", "At 633 nm, by axis, ε is −7.9 + 5.0i across c and 0.51 + 15i along c. Depending on the polarisation, it reflects 72% across c and 49% along c, a contrast of 23 points.", "The absorption of a small sphere of it in water has no strong, clear peak between 0.5 and 5 eV, but rises to 68 μm² per μm³ by 5 eV. The sphere's plasmon needs ε₁ near −3.5 and a small ε₂.", "From 5.64 eV to 7.36 eV, ε₁ is negative for one polarisation and positive for another, and that is the widest of several such stretches. But to count as hyperbolic it has to be larger in size than ε₂ in both, and no such range is 0.05 eV wide. Within that stretch it comes nearest at 6.24 eV, where ε is −2.0 + 3.6i across c and 1.2 + 4.2i along c."]}, "run_times": {"this_property": ["r²SCAN single point with independent-particle optics (8 atoms, 500 k-points, 136 bands, k·p interpolation between the k-points): 2.4 min on 4 vCPUs (Intel Xeon)."]}}